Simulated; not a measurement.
{"formula": "Rb2CrCl2F4", "space_group": "I4/mmm", "property": "band gap", "method": {"name": "HSE06, without phonons or spin–orbit coupling", "program": "dft", "known_error": "In our tests on 44 magnetic insulators of 3d metals, HSE06 missed the measured gap, mostly an edge of absorption, by 0.7 eV on average, and was usually too wide."}, "notes": ["Whether the gap is direct is judged in the zone of the magnetic cell, which is twice as large as the crystal's primitive cell and folds its bands.", "Excitations within a partly filled d shell can absorb light far below this gap.", "The remaining notes are on the crystal's structure and ground state.", "r²SCAN+U can choose the wrong magnetic order, or give one to a crystal that really has none."], "caution": "The crystal's structure or ground state is in some doubt; see the notes after the results.", "values": {"band_gap_eV": 2.65, "gap_type": "direct", "least_direct_gap_eV": 2.65, "sizes_of_the_largest_moments_within_atomic_spheres_μB": {"Cr": 1.64}}, "structure": {"cell": {"a": 6.62, "c": 8.477}, "sites": [["Rb", "4d", 0, 0.5, 0.25], ["Cr", "2a", 0, 0, 0], ["Cl", "4e", 0, 0, 0.275], ["F", "8h", 0.1932, 0.1932, 0]], "relaxed_in": "r²SCAN+U (U = 1 eV on Cr)", "starting_structure": "a calculated one, made by putting other elements into a structure from the Materials Project or the Crystallography Open Database and relaxing it with the learned potential PET-OMat"}, "ground_state": {"method": "r²SCAN+U", "program": "dft", "energy_above_hull_meV_per_atom": 61, "band_gap_eV": 1.2, "magnetic_order": "antiferromagnetic", "kind_of_order_is_decided_in_this_method": false}, "notes_on_the_results": {"notes": ["The remaining notes are on the crystal's structure and ground state.", "The magnetic order is undecided, since the lowest states are too close to rank with confidence.", "The gap depends on the order: in r²SCAN+U and on the same k-points, another state, with a net moment of 2.0 μB per formula unit, has a gap that is 0.13 eV narrower."]}, "run_times": {"this_property": ["HSE06 single point (18 atoms, 32 k-points, spin-polarised): 31 s on 16 vCPUs (Intel Xeon)."]}}